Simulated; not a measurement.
{"formula": "Sr3P6O6N8", "space_group": "P-3", "property": "point defect", "of": {"defect": "C on N's site", "site": ["N", "2d", "1/3", "2/3", 0.58]}, "method": {"name": "HSE06 supercell at one k-point, with the atoms held where r²SCAN left them after a search in PBEsol, and corrected for its size", "program": "VASP 6.6.1, with our DFT code for the band gap and the permittivities, and pydefect 0.10.1 for the correction"}, "notes": ["Charges from +1 to −1 were calculated, in a supercell of 69 atoms whose images lie 9.5 Å apart. There, at one mean-value k-point, away from Γ, VASP relaxed nine defect structures with PBEsol, and then, with r²SCAN, the best at each charge that the defect held. A relaxation stops, often at its first step in the second functional, once it is predicted to gain under 4 meV more in the first or 8 meV in the second, and that gain is counted. One that runs out of steps may have up to 50 meV left. The size correction (after Kumagai and Oba) uses a static permittivity of 9.9 to 12.9 by axis. Of two sites it is on the one that is lowest at a charge of −1, by 1.14 eV in PBEsol. Its other charges were started only there, and on another site its levels may differ.", "Only the nearest neighbours are listed, so longer bonds may be left out.", "The remaining notes are on the crystal's structure and ground state.", "The gap in r²SCAN is typically 20 to 30% too narrow, by our tests."], "caution": "Some of these results are doubtful; see the notes after them.", "values": {"host_band_gap_eV": 6.01, "stable_charges": [0, -1], "further_charges_may_be_stable": true, "transition_levels": [{"charges": "0/-1", "above_valence_band_eV": 1.21, "below_conduction_band_eV": 4.8}]}, "structure": {"cell": {"a": 7.312, "c": 6.031}, "sites": [["Sr", "1a", 0, 0, 0], ["Sr", "2d", "1/3", "2/3", 0.1158], ["P", "6g", 0.176, 0.3982, 0.6104], ["O", "6g", 0.0739, 0.3641, 0.8387], ["N", "2d", "1/3", "2/3", 0.58], ["N", "6g", 0.0275, 0.3302, 0.3942]], "relaxed_in": "r²SCAN", "starting_structure": "a measured one from the Crystallography Open Database"}, "ground_state": {"method": "r²SCAN", "program": "our DFT code", "energy_above_hull_meV_per_atom": 0, "magnetic_order": "none"}, "notes_on_the_results": {"notes": ["VASP then ran HSE06 on three of the defect's structures and on the perfect cell, with the atoms held. Those are the states that were stable in r²SCAN or might become so, and the hybrid hasn't tested any other charge. The valence-band top is the perfect cell's highest level, moved by r²SCAN's step from its k-point to the true top, and the gap of 6.0 eV is HSE06's by our DFT code.", "The study in r²SCAN has these doubts. At a charge of +1, but for the move of the valence-band top to HSE06's, holes are bound hardly more deeply than in the perfect crystal, if at all, and may lie on the host. So that charge isn't counted. Whether a charge more positive than 0 is stable isn't known, since that turns on an energy that this method can't give. The hybrid ran only on its structures, so a level beside a charge of +1 isn't settled here either.", "As the Fermi level rises through the gap, the defect's charge goes from 0 to −1. (0/−1) lies 1.21 eV above the valence-band top and 4.80 eV below the conduction-band bottom. No positive state was found to be stable in the gap (though the crossing (+1/0) lies only 0.30 eV inside the valence band).", "Counting from the valence-band top, the study from r²SCAN's energies, in the same gap, has (+1/0) at 0.12 eV; (0/−1) at 1.37 eV. Not all of that study's levels are settled.", "At a charge of −1, it has 3 P at 1.73 Å, where N had 3 P at 1.72 Å. At a charge of 0, with one unpaired electron and 56% of the atoms' spin on one C, it has 3 P at 1.77 Å, where N had 3 P at 1.72 Å.", "At a charge of +1, HSE06 leaves a force of 1.1 eV/Å, net of any in the perfect cell, on an atom of a localised state that misses being stable by 0.30 eV, so that state might gain up to some tenths of an eV by relaxing.", "HSE06 often makes so wide a gap too narrow, by a few tenths of an eV or, in the widest, by over 2 eV, so levels may lie further from one edge or both than is given, and one just inside the true gap may be missed."], "on_the_method": {"known_error": "Only two deep acceptors' levels were checked, which were 0.06 and 0.13 eV deeper than measured."}}, "run_times": {"this_property": ["Our DFT code, r²SCAN single point (23 atoms, 4×4×4 k-mesh): 12 s on 4 vCPUs (AMD EPYC).", "Our DFT code, HSE06 single point with band energies (23 atoms, 3×3×3 k-mesh, bands at 2 k-points): 49 s on 16 vCPUs (AMD EPYC).", "Our DFT code, r²SCAN single point with band energies (23 atoms, 80 k-points, bands at 4 k-points): 10 s on 4 vCPUs (AMD EPYC).", "Our DFT code, r²SCAN DFPT Γ-point phonons, permittivity and Born charges with their ground state (23 atoms, 4×4×4 k-mesh, further k-points of its own for the field's response): 53 s on 16 vCPUs (AMD EPYC).", "pydefect, finite-size charge corrections, 11 runs: 2 to 3 s each on 4 vCPUs (AMD EPYC), summing to 28 s.", "Its runs, timed or not, include those on the perfect crystal, and the semilocal search for the defect's structures."]}}